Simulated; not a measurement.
{"formula": "GaNbO4", "space_group": "C2/m", "property": "refractive index and optical absorption", "method": {"name": "r²SCAN by independent particles, moved to HSE06's gap, without excitons, local fields, phonons or spin–orbit coupling", "program": "dft", "known_error": "In our tests on 54 crystals with direct gaps over 1.2 eV, it missed the refractive index measured below the gap by 3% on average, while Abbe numbers were about a quarter too high, and absorption near the edge was often only half the measured."}, "notes": ["The onsets share the error of HSE06's gap. In our tests on 35 oxides of early transition metals to which it gave over 4 eV, HSE06's gap was always wider than the measured one, mostly an edge of absorption, by 1.0 eV on average.", "Coordinates of k are in the reciprocal axes of the conventional cell.", "The remaining notes are on the crystal's structure and ground state.", "In a wide-gap oxide of Ti, V, Nb, Ta, Mo or W, the gap in r²SCAN is typically 0 to 15% below the measured edge of absorption, by our tests."], "values": {"refractive_index_at_long_wavelengths": 2.01, "electronic_permittivity": 4.05, "refractive_index_at_589_nm": 2.06, "refractive_index_at_589_nm_by_polarisation": {"at 18° from a": 2.02, "along b": 2.05, "at 35° from c": 2.1}, "birefringence_at_long_wavelengths": 0.069, "birefringence_at_589_nm": 0.074, "abbe_number": 33, "onset_of_direct_absorption_at_1_per_μm_eV": 5.5, "onset_above_band_gap_eV": 0.38, "onset_of_direct_absorption_at_10_per_μm_eV": 5.64, "direct_absorption_at_589_nm_per_μm": 0, "efficiency_of_an_ideal_solar_cell_0.5_μm_thick_by_direct_absorption_percent": 0.0}, "structure": {"cell": {"a": 12.491, "b": 3.795, "c": 6.622, "beta": 107.9}, "sites": [["Ga", "4i", 0.1976, 0, 0.316], ["Nb", "4i", 0.1035, 0, 0.7323], ["O", "4i", 0.0543, 0, 0.3649], ["O", "4i", 0.1379, 0, 0.0162], ["O", "4i", 0.259, 0, 0.6454], ["O", "4i", 0.3622, 0, 0.2979]], "relaxed_in": "r²SCAN", "starting_structure": "a calculated one from the Materials Project"}, "ground_state": {"method": "r²SCAN", "program": "dft", "energy_above_hull_meV_per_atom": 0, "magnetic_order": "none"}, "notes_on_the_results": {"notes": ["Every transition is moved up by 1.11 eV, which makes the least direct gap 5.41 eV, as in HSE06. The band gap in HSE06 is 5.12 eV, and without phonons nothing is absorbed between the two.", "The transition across r²SCAN's least direct gap, at a point near k = (0.95, 0.39, −0.45), is forbidden or nearly so: its Kane energy 2|p|²/m is under 0.01 eV. The first transition at that point whose mean Kane energy is 1 eV or more lies 0.38 eV higher.", "Some polarisation reaches 1 per μm at 5.49 eV, and at 5.57 eV all of them do, a spread of 0.08 eV. The first polarisation lies along b and the last at 41° from a, 90° apart.", "Up to 12 eV, the mean ε₂, smoothed, has peaks of 6.3 at 7.0 eV and 5.1 at 9.8 eV."]}, "run_times": {"this_property": ["HSE06 single point with band energies (12 atoms, 36 k-points, bands at 10 k-points): 16 s on 16 vCPUs (AMD EPYC).", "r²SCAN single point with independent-particle optics, 2 runs (12 atoms, 120 k-points): 17 s (1 k-point for the optics, 31 empty bands) and 7.0 min (44 empty bands) on 4 vCPUs (AMD EPYC).", "Together these used 33 vCPU-minutes."]}}